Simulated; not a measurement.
{"material": "amorphous Sc₀.₇Ca₀.₃O₁.₁₆N₀.₁₃ on GaN", "family": "amorphous insulators on GaN and silicon carbide", "design": {"channel": "GaN", "host": "Sc", "guest": "Ca", "share": 0.3, "nitrogen": 0.1}, "what": "one periodic stack of partly crystallised Sc₀.₇Ca₀.₃O₁.₁₆N₀.₁₃ and GaN(0001), with two interfaces", "formula": "Ca15Ga120Sc35H18N127O66", "method": "Quenched from the melt with the learned potential PET-MAD, and partly relaxed in r²SCAN with the channel's inner planes held. The barriers use this stack's line-up, HSE06 edges for the channel, and dielectric-dependent PBE0 edges for the vibrating glass. The channel is two mirrored halves, whose backs are capped with hydrogen and face each other across a gap.", "check_against_measurements": {"summary": "Barriers for holes were compared with 18 photoemission values from three groups, mostly of simple oxides on GaN. A change of insulator within one group's values was 0.63 eV off, against 1.03 eV for predicting no change, but among the metal oxides alone it was hardly better than predicting no change. Barriers for electrons failed the same check (1.6 eV off, no better than no change), and oxynitrides, the interface's own dipole and the other properties are unchecked.", "properties": {"barrier for holes": {"bar": "missed, with an error in a change of 0.63 eV, where 0.5 was allowed and predicting no change gives 1.03", "least_change_taken_as_resolved": "0.65 eV"}}, "failed": {"barrier for electrons": "an error in a change of 1.63 eV, against a bar of 0.50 and 1.60 for predicting no change"}}, "known_limit": "Against 12 measured cases on GaN and SiC, ten of this method's conduction edges were within about 0.8 eV, as often high as low. MgO's was about 3 eV too low, and that of an oxide of Al and Ti 1.5 eV too high. So a change in the barrier for electrons between insulators was no better than predicting none.", "caveats": ["By our own rule, a cell is partly crystallised if its cations' strongest Bragg peak is over half a perfect crystal's. Glassy ones have 0.15 to 0.4 of it, and some lie between.", "The hybrid's gaps of these glasses can miss those of real films by about 2 eV either way. Silica's is 9.9 eV against a measured 8.9 (Afanas'ev and Stesmans, 2000), and MgO's barriers on GaN are 2.3 eV for holes and 0.1 for electrons, against a measured 1.2 and 2.8 (Supardan and colleagues, 2019)."], "quench_ps": 13.8, "partly_crystallised": true, "strongest_bragg_peak_of_the_cations": 0.553, "barriers_ev": {"electrons": 1.628, "holes": -0.177}, "r2scan_gap_at_one_k_point_ev": 1.737, "largest_force_left_ev_angstrom": 0.085, "structure_from_learned_potential": {"lattice_angstrom": [[9.567, 5.524, 0.0], [-9.567, 5.524, 0.0], [0.0, 0.0, 47.152]], "sites_fractional": [["Ga", 0.9895, 0.4883, 0.5951], ["Ga", 0.1677, 0.8339, 0.5956], ["Ga", 0.0053, 0.0013, 0.5966], ["Ga", 0.1699, 0.3302, 0.595], ["Ga", 0.3353, 0.665, 0.5942], ["Ga", 0.3328, 0.1614, 0.5979], ["Ga", 0.506, 0.5002, 0.5939], ["Ga", 0.6625, 0.8314, 0.5975], ["Ga", 0.4924, 0.991, 0.5997], ["Ga", 0.6669, 0.3333, 0.5874], ["Ga", 0.8364, 0.6685, 0.5962], ["Ga", 0.8384, 0.1659, 0.5852], ["N", 0.1616, 0.6585, 0.5825], ["N", 0.3371, 0.0003, 0.5815], ["N", 0.1699, 0.165, 0.5815], ["N", 0.336, 0.4978, 0.5811], ["N", 0.5001, 0.8338, 0.5815], ["N", 0.498, 0.3283, 0.5812], ["N", 0.6706, 0.6698, 0.5818], ["N", 0.8337, 0.9957, 0.5821], ["N", 0.6673, 0.164, 0.5827], ["N", 0.8316, 0.501, 0.5802], ["N", 0.9998, 0.8337, 0.5812], ["N", 0.0053, 0.3322, 0.5798], ["Ga", 0.1668, 0.6667, 0.5407], ["Ga", 0.3338, 0.0002, 0.5408], ["Ga", 0.1672, 0.166, 0.5405], ["Ga", 0.3336, 0.5001, 0.54], ["Ga", 0.5002, 0.8337, 0.5405], ["Ga", 0.4967, 0.3321, 0.5393], ["Ga", 0.6677, 0.6676, 0.5405], ["Ga", 0.8334, 0.9954, 0.5395], ["Ga", 0.6636, 0.1639, 0.5387], ["Ga", 0.8351, 0.5027, 0.5389], ["Ga", 0.0006, 0.8336, 0.5404], ["Ga", 0.0038, 0.3362, 0.5384], ["N", 0.0, 0.5, 0.5264], ["N", 0.1667, 0.8333, 0.5264], ["N", 0.0, 0.0, 0.5264], ["N", 0.1667, 0.3333, 0.5264], ["N", 0.3333, 0.6667, 0.5264], ["N", 0.3333, 0.1667, 0.5264], ["N", 0.5, 0.5, 0.5264], ["N", 0.6667, 0.8333, 0.5264], ["N", 0.5, 0.0, 0.5264], ["N", 0.6667, 0.3333, 0.5264], ["N", 0.8333, 0.6667, 0.5264], ["N", 0.8333, 0.1667, 0.5264], ["Ga", 0.0, 0.5, 0.4849], ["Ga", 0.1667, 0.8333, 0.4849], ["Ga", 0.0, 0.0, 0.4849], ["Ga", 0.1667, 0.3333, 0.4849], ["Ga", 0.3333, 0.6667, 0.4849], ["Ga", 0.3333, 0.1667, 0.4849], ["Ga", 0.5, 0.5, 0.4849], ["Ga", 0.6667, 0.8333, 0.4849], ["Ga", 0.5, 0.0, 0.4849], ["Ga", 0.6667, 0.3333, 0.4849], ["Ga", 0.8333, 0.6667, 0.4849], ["Ga", 0.8333, 0.1667, 0.4849], ["N", 0.1667, 0.6667, 0.4713], ["N", 0.3333, 1.0, 0.4713], ["N", 0.1667, 0.1667, 0.4713], ["N", 0.3333, 0.5, 0.4713], ["N", 0.5, 0.8333, 0.4713], ["N", 0.5, 0.3333, 0.4713], ["N", 0.6667, 0.6667, 0.4713], ["N", 0.8333, 1.0, 0.4713], ["N", 0.6667, 0.1667, 0.4713], ["N", 0.8333, 0.5, 0.4713], ["N", 0.0, 0.8333, 0.4713], ["N", 1.0, 0.3333, 0.4713], ["Ga", 0.1667, 0.6667, 0.4298], ["Ga", 0.3333, 1.0, 0.4298], ["Ga", 0.1667, 0.1667, 0.4298], ["Ga", 0.3333, 0.5, 0.4298], ["Ga", 0.5, 0.8333, 0.4298], ["Ga", 0.5, 0.3333, 0.4298], ["Ga", 0.6667, 0.6667, 0.4298], ["Ga", 0.8333, 1.0, 0.4298], ["Ga", 0.6667, 0.1667, 0.4298], ["Ga", 0.8333, 0.5, 0.4298], ["Ga", 0.0, 0.8333, 0.4298], ["Ga", 1.0, 0.3333, 0.4298], ["N", 0.0, 0.5, 0.4162], ["N", 0.1667, 0.8333, 0.4162], ["N", 0.0, 0.0, 0.4162], ["N", 0.1667, 0.3333, 0.4162], ["N", 0.3333, 0.6667, 0.4162], ["N", 0.3333, 0.1667, 0.4162], ["N", 0.5, 0.5, 0.4162], ["N", 0.6667, 0.8333, 0.4162], ["N", 0.5, 0.0, 0.4162], ["N", 0.6667, 0.3333, 0.4162], ["N", 0.8333, 0.6667, 0.4162], ["N", 0.8333, 0.1667, 0.4162], ["Ga", 0.0, 0.5, 0.3747], ["Ga", 0.1667, 0.8333, 0.3747], ["Ga", 0.0, 0.0, 0.3747], ["Ga", 0.1667, 0.3333, 0.3747], ["Ga", 0.3333, 0.6667, 0.3747], ["Ga", 0.3333, 0.1667, 0.3747], ["Ga", 0.5, 0.5, 0.3747], ["Ga", 0.6667, 0.8333, 0.3747], ["Ga", 0.5, 0.0, 0.3747], ["Ga", 0.6667, 0.3333, 0.3747], ["Ga", 0.8333, 0.6667, 0.3747], ["Ga", 0.8333, 0.1667, 0.3747], ["N", 0.1667, 0.6667, 0.3611], ["N", 0.3333, 1.0, 0.3611], ["N", 0.1667, 0.1667, 0.3611], ["N", 0.3333, 0.5, 0.3611], ["N", 0.5, 0.8333, 0.3611], ["N", 0.5, 0.3333, 0.3611], ["N", 0.6667, 0.6667, 0.3611], ["N", 0.8333, 1.0, 0.3611], ["N", 0.6667, 0.1667, 0.3611], ["N", 0.8333, 0.5, 0.3611], ["N", 0.0, 0.8333, 0.3611], ["N", 1.0, 0.3333, 0.3611], ["H", 0.3333, 1.0, 0.3395], ["H", 0.1667, 0.1667, 0.3395], ["H", 0.3333, 0.5, 0.3395], ["H", 0.5, 0.8333, 0.3395], ["H", 0.6667, 0.6667, 0.3395], ["H", 0.6667, 0.1667, 0.3395], ["H", 0.8333, 0.5, 0.3395], ["H", 0.0, 0.8333, 0.3395], ["H", 1.0, 0.3333, 0.3395], ["Ga", 0.003, 0.4989, 0.0013], ["Ga", 0.1729, 0.835, 0.9968], ["Ga", 0.0023, 0.0009, 0.0072], ["Ga", 0.1694, 0.3357, 0.9995], ["Ga", 0.3361, 0.6671, 0.0078], ["Ga", 0.3385, 0.1669, 0.9984], ["Ga", 0.5039, 0.4987, 0.9992], ["Ga", 0.669, 0.8334, 0.0011], ["Ga", 0.5013, 0.0049, 0.9977], ["Ga", 0.6715, 0.3342, 0.9994], ["Ga", 0.8381, 0.6642, 0.0011], ["Ga", 0.8348, 0.1674, 0.9962], ["N", 0.1691, 0.669, 0.014], ["N", 0.3331, 0.9995, 0.0131], ["N", 0.1712, 0.169, 0.013], ["N", 0.338, 0.5, 0.014], ["N", 0.5022, 0.8364, 0.014], ["N", 0.5039, 0.3333, 0.0134], ["N", 0.6701, 0.6659, 0.0136], ["N", 0.8353, 0.0022, 0.0136], ["N", 0.6701, 0.1677, 0.013], ["N", 0.8362, 0.4977, 0.0145], ["N", 0.0062, 0.8345, 0.0132], ["N", 0.0017, 0.3312, 0.0137], ["Ga", 0.1652, 0.6672, 0.0558], ["Ga", 0.3336, 0.9999, 0.0542], ["Ga", 0.1696, 0.1689, 0.0554], ["Ga", 0.3341, 0.4983, 0.0559], ["Ga", 0.5018, 0.8362, 0.0558], ["Ga", 0.5011, 0.333, 0.0547], ["Ga", 0.6668, 0.666, 0.055], ["Ga", 0.8322, 0.0014, 0.0556], ["Ga", 0.6674, 0.1671, 0.0542], ["Ga", 0.8328, 0.4985, 0.0554], ["Ga", 0.0012, 0.8318, 0.0555], ["Ga", 0.9994, 0.3321, 0.0547], ["N", 0.0, 0.5, 0.0687], ["N", 0.1667, 0.8333, 0.0687], ["N", 0.0, 0.0, 0.0687], ["N", 0.1667, 0.3333, 0.0687], ["N", 0.3333, 0.6667, 0.0687], ["N", 0.3333, 0.1667, 0.0687], ["N", 0.5, 0.5, 0.0687], ["N", 0.6667, 0.8333, 0.0687], ["N", 0.5, 0.0, 0.0687], ["N", 0.6667, 0.3333, 0.0687], ["N", 0.8333, 0.6667, 0.0687], ["N", 0.8333, 0.1667, 0.0687], ["Ga", 0.0, 0.5, 0.1102], ["Ga", 0.1667, 0.8333, 0.1102], ["Ga", 0.0, 0.0, 0.1102], ["Ga", 0.1667, 0.3333, 0.1102], ["Ga", 0.3333, 0.6667, 0.1102], ["Ga", 0.3333, 0.1667, 0.1102], ["Ga", 0.5, 0.5, 0.1102], ["Ga", 0.6667, 0.8333, 0.1102], ["Ga", 0.5, 0.0, 0.1102], ["Ga", 0.6667, 0.3333, 0.1102], ["Ga", 0.8333, 0.6667, 0.1102], ["Ga", 0.8333, 0.1667, 0.1102], ["N", 0.1667, 0.6667, 0.1237], ["N", 0.3333, 1.0, 0.1237], ["N", 0.1667, 0.1667, 0.1237], ["N", 0.3333, 0.5, 0.1237], ["N", 0.5, 0.8333, 0.1237], ["N", 0.5, 0.3333, 0.1237], ["N", 0.6667, 0.6667, 0.1237], ["N", 0.8333, 1.0, 0.1237], ["N", 0.6667, 0.1667, 0.1237], ["N", 0.8333, 0.5, 0.1237], ["N", 0.0, 0.8333, 0.1237], ["N", 1.0, 0.3333, 0.1237], ["Ga", 0.1667, 0.6667, 0.1652], ["Ga", 0.3333, 1.0, 0.1652], ["Ga", 0.1667, 0.1667, 0.1652], ["Ga", 0.3333, 0.5, 0.1652], ["Ga", 0.5, 0.8333, 0.1652], ["Ga", 0.5, 0.3333, 0.1652], ["Ga", 0.6667, 0.6667, 0.1652], ["Ga", 0.8333, 1.0, 0.1652], ["Ga", 0.6667, 0.1667, 0.1652], ["Ga", 0.8333, 0.5, 0.1652], ["Ga", 0.0, 0.8333, 0.1652], ["Ga", 1.0, 0.3333, 0.1652], ["N", 0.0, 0.5, 0.1788], ["N", 0.1667, 0.8333, 0.1788], ["N", 0.0, 0.0, 0.1788], ["N", 0.1667, 0.3333, 0.1788], ["N", 0.3333, 0.6667, 0.1788], ["N", 0.3333, 0.1667, 0.1788], ["N", 0.5, 0.5, 0.1788], ["N", 0.6667, 0.8333, 0.1788], ["N", 0.5, 0.0, 0.1788], ["N", 0.6667, 0.3333, 0.1788], ["N", 0.8333, 0.6667, 0.1788], ["N", 0.8333, 0.1667, 0.1788], ["Ga", 0.0, 0.5, 0.2203], ["Ga", 0.1667, 0.8333, 0.2203], ["Ga", 0.0, 0.0, 0.2203], ["Ga", 0.1667, 0.3333, 0.2203], ["Ga", 0.3333, 0.6667, 0.2203], ["Ga", 0.3333, 0.1667, 0.2203], ["Ga", 0.5, 0.5, 0.2203], ["Ga", 0.6667, 0.8333, 0.2203], ["Ga", 0.5, 0.0, 0.2203], ["Ga", 0.6667, 0.3333, 0.2203], ["Ga", 0.8333, 0.6667, 0.2203], ["Ga", 0.8333, 0.1667, 0.2203], ["N", 0.1667, 0.6667, 0.2339], ["N", 0.3333, 1.0, 0.2339], ["N", 0.1667, 0.1667, 0.2339], ["N", 0.3333, 0.5, 0.2339], ["N", 0.5, 0.8333, 0.2339], ["N", 0.5, 0.3333, 0.2339], ["N", 0.6667, 0.6667, 0.2339], ["N", 0.8333, 1.0, 0.2339], ["N", 0.6667, 0.1667, 0.2339], ["N", 0.8333, 0.5, 0.2339], ["N", 0.0, 0.8333, 0.2339], ["N", 1.0, 0.3333, 0.2339], ["H", 0.3333, 1.0, 0.2555], ["H", 0.1667, 0.1667, 0.2555], ["H", 0.3333, 0.5, 0.2555], ["H", 0.5, 0.8333, 0.2555], ["H", 0.6667, 0.6667, 0.2555], ["H", 0.6667, 0.1667, 0.2555], ["H", 0.8333, 0.5, 0.2555], ["H", 0.0, 0.8333, 0.2555], ["H", 1.0, 0.3333, 0.2555], ["N", 0.17, 0.8399, 0.6344], ["Sc", 0.3572, 0.4873, 0.6506], ["N", 0.3444, 0.6769, 0.9247], ["O", 0.3052, 0.198, 0.9017], ["O", 0.6234, 0.9744, 0.7516], ["O", 0.0184, 0.7141, 0.6865], ["N", 0.5053, 0.1767, 0.8466], ["O", 0.3444, 0.6563, 0.6336], ["Sc", 0.0091, 0.8417, 0.655], ["O", 0.3264, 0.3512, 0.6823], ["O", 0.3126, 0.8013, 0.6841], ["O", 0.7261, 0.9866, 0.8515], ["O", 0.3197, 0.4418, 0.7989], ["Ca", 0.6933, 0.6783, 0.9403], ["Sc", 0.0908, 0.7315, 0.78], ["Sc", 0.705, 0.635, 0.8803], ["O", 0.1197, 0.3336, 0.9017], ["Sc", 0.3926, 0.5001, 0.715], ["Sc", 0.3817, 0.7757, 0.8856], ["O", 0.1788, 0.3309, 0.6337], ["O", 0.5042, 0.4891, 0.9604], ["Sc", 0.4998, 0.3261, 0.9371], ["O", 0.7722, 0.2709, 0.7973], ["O", 0.2701, 0.7609, 0.7526], ["Sc", 0.7355, 0.6268, 0.8134], ["Sc", 0.4654, 0.4195, 0.7731], ["Ca", 0.5192, 0.312, 0.6946], ["O", 0.0162, 0.5092, 0.9624], ["O", 0.8497, 0.6664, 0.635], ["O", 0.0327, 0.2737, 0.8321], ["O", 0.0959, 0.0326, 0.8216], ["Ca", 0.0348, 0.7161, 0.8619], ["Ca", 0.6754, 0.6689, 0.6604], ["Sc", 0.8588, 0.9858, 0.7024], ["O", 0.818, 0.9433, 0.7979], ["Ca", 0.6645, 0.7925, 0.7619], ["O", 0.4784, 0.5937, 0.7516], ["O", 0.4726, 0.6384, 0.6822], ["Sc", 0.6626, 0.1261, 0.7153], ["O", 0.5181, 0.4949, 0.6324], ["Ca", 0.3362, 0.4667, 0.9264], ["O", 0.0434, 0.4931, 0.6892], ["Sc", 0.9902, 0.9492, 0.7784], ["O", 0.1792, 0.3576, 0.9614], ["Ca", 0.8425, 0.1331, 0.774], ["O", 0.5916, 0.5016, 0.8471], ["O", 0.5638, 0.228, 0.907], ["Sc", 0.6118, 0.132, 0.8759], ["Sc", 0.9566, 0.391, 0.8167], ["O", 0.1809, 0.9492, 0.7705], ["Sc", 0.2733, 0.0074, 0.8114], ["O", 0.4076, 0.6894, 0.8494], ["Sc", 0.8815, 0.7131, 0.7149], ["Sc", 0.9802, 0.3686, 0.8793], ["O", 0.3331, 0.1595, 0.6368], ["Sc", 0.8954, 0.9593, 0.8393], ["O", 0.0745, 0.1613, 0.7716], ["O", 0.9638, 0.0328, 0.879], ["O", 0.8446, 0.755, 0.8475], ["O", 0.6518, 0.4449, 0.7872], ["Ca", 0.2656, 0.5679, 0.7702], ["Sc", 0.0159, 0.337, 0.941], ["O", 0.989, 0.6478, 0.7399], ["O", 0.586, 0.6736, 0.8064], ["Sc", 0.5186, 0.8502, 0.9409], ["Ca", 0.8317, 0.439, 0.7597], ["O", 0.0003, 0.4892, 0.912], ["Ca", 0.7352, 0.1366, 0.6506], ["O", 0.8081, 0.2074, 0.8941], ["O", 0.9049, 0.7319, 0.788], ["O", 0.8599, 0.8344, 0.6836], ["O", 0.8529, 0.2599, 0.734], ["Sc", 0.1539, 0.6775, 0.7126], ["Sc", 0.1806, 0.2412, 0.8095], ["O", 0.6858, 0.7829, 0.9001], ["O", 0.462, 0.0159, 0.7966], ["Sc", 0.5682, 0.2341, 0.8067], ["O", 0.4176, 0.3404, 0.7345], ["Sc", 0.7642, 0.9851, 0.8923], ["O", 0.6871, 0.9934, 0.6893], ["O", 0.8378, 0.6158, 0.9044], ["N", 0.5056, 0.9959, 0.6391], ["O", 0.9379, 0.4353, 0.6315], ["Sc", 0.428, 0.532, 0.8346], ["Ca", 0.1438, 0.6327, 0.6499], ["Sc", 0.1636, 0.6738, 0.9316], ["O", 0.2001, 0.0331, 0.6856], ["O", 0.1804, 0.8235, 0.9583], ["O", 0.2111, 0.4839, 0.7272], ["O", 0.8776, 0.8899, 0.7388], ["Ca", 0.3153, 0.0076, 0.928], ["O", 0.3737, 0.2229, 0.7945], ["Ca", 0.2519, 0.1136, 0.7337], ["O", 0.172, 0.8064, 0.8201], ["Sc", 0.4328, 0.9545, 0.7564], ["Sc", 0.6673, 0.1614, 0.9373], ["O", 0.0151, 0.1697, 0.691], ["Sc", 0.1749, 0.1716, 0.6607], ["Sc", 0.033, 0.3394, 0.7107], ["O", 0.0451, 0.5229, 0.7853], ["O", 0.8521, 0.6541, 0.963], ["O", 0.3042, 0.3232, 0.851], ["Sc", 0.4664, 0.3089, 0.8721], ["O", 0.6556, 0.8383, 0.636], ["N", 0.841, 0.1769, 0.9566], ["Sc", 0.4913, 0.8217, 0.6616], ["O", 0.6588, 0.8278, 0.9629], ["O", 0.3492, 0.1773, 0.9599], ["Ca", 0.8458, 0.4837, 0.6693], ["O", 0.9506, 0.4859, 0.8507], ["Sc", 0.3236, 0.9812, 0.6585], ["Ca", 0.5646, 0.8713, 0.8207], ["O", 0.5352, 0.4709, 0.9044], ["O", 0.6805, 0.3465, 0.9579], ["O", 0.7139, 0.5414, 0.7003], ["N", 0.5549, 0.9582, 0.9016], ["O", 0.2137, 0.7967, 0.8952], ["O", 0.6886, 0.2558, 0.6829], ["N", 0.5036, 0.0082, 0.9586], ["Sc", 0.8557, 0.5153, 0.9377], ["O", 0.4744, 0.1043, 0.7276], ["Sc", 0.1543, 0.2005, 0.8803], ["O", 0.0164, 0.0143, 0.6354]]}, "structure_after_r2scan": {"lattice_angstrom": [[9.567, 5.524, 0.0], [-9.567, 5.524, 0.0], [0.0, 0.0, 47.152]], "sites_fractional": [["Ga", 0.9847, 0.4865, 0.5953], ["Ga", 0.1644, 0.8344, 0.5961], ["Ga", 0.0025, 0.0014, 0.5964], ["Ga", 0.168, 0.3306, 0.5949], ["Ga", 0.3323, 0.665, 0.5946], ["Ga", 0.3301, 0.1615, 0.5981], ["Ga", 0.5034, 0.4996, 0.5944], ["Ga", 0.6589, 0.8308, 0.5976], ["Ga", 0.4891, 0.9908, 0.5997], ["Ga", 0.6665, 0.3344, 0.5885], ["Ga", 0.8341, 0.6694, 0.5963], ["Ga", 0.8366, 0.166, 0.586], ["N", 0.1581, 0.6579, 0.5829], ["N", 0.3339, 0.0003, 0.5816], ["N", 0.1678, 0.1653, 0.5815], ["N", 0.3346, 0.4985, 0.5812], ["N", 0.4967, 0.8333, 0.5815], ["N", 0.4967, 0.3283, 0.5816], ["N", 0.6678, 0.6694, 0.5819], ["N", 0.8307, 0.9955, 0.582], ["N", 0.6653, 0.1641, 0.5826], ["N", 0.8296, 0.5025, 0.5801], ["N", 0.9974, 0.8342, 0.5813], ["N", 0.0031, 0.3323, 0.5799], ["Ga", 0.1661, 0.6665, 0.5411], ["Ga", 0.3334, 0.0002, 0.541], ["Ga", 0.1672, 0.166, 0.5406], ["Ga", 0.3336, 0.5004, 0.5402], ["Ga", 0.4997, 0.8336, 0.5407], ["Ga", 0.4966, 0.3321, 0.5398], ["Ga", 0.6675, 0.6676, 0.5408], ["Ga", 0.8332, 0.9956, 0.5398], ["Ga", 0.6634, 0.1641, 0.5391], ["Ga", 0.8347, 0.5029, 0.5391], ["Ga", 0.0001, 0.8335, 0.5406], ["Ga", 0.0035, 0.336, 0.5388], ["N", 0.0, 0.5, 0.5264], ["N", 0.1667, 0.8333, 0.5264], ["N", 0.0, 0.0, 0.5264], ["N", 0.1667, 0.3333, 0.5264], ["N", 0.3333, 0.6667, 0.5264], ["N", 0.3333, 0.1667, 0.5264], ["N", 0.5, 0.5, 0.5264], ["N", 0.6667, 0.8333, 0.5264], ["N", 0.5, 0.0, 0.5264], ["N", 0.6667, 0.3333, 0.5264], ["N", 0.8333, 0.6667, 0.5264], ["N", 0.8333, 0.1667, 0.5264], ["Ga", 0.0, 0.5, 0.4849], ["Ga", 0.1667, 0.8333, 0.4849], ["Ga", 0.0, 0.0, 0.4849], ["Ga", 0.1667, 0.3333, 0.4849], ["Ga", 0.3333, 0.6667, 0.4849], ["Ga", 0.3333, 0.1667, 0.4849], ["Ga", 0.5, 0.5, 0.4849], ["Ga", 0.6667, 0.8333, 0.4849], ["Ga", 0.5, 0.0, 0.4849], ["Ga", 0.6667, 0.3333, 0.4849], ["Ga", 0.8333, 0.6667, 0.4849], ["Ga", 0.8333, 0.1667, 0.4849], ["N", 0.1667, 0.6667, 0.4713], ["N", 0.3333, 1.0, 0.4713], ["N", 0.1667, 0.1667, 0.4713], ["N", 0.3333, 0.5, 0.4713], ["N", 0.5, 0.8333, 0.4713], ["N", 0.5, 0.3333, 0.4713], ["N", 0.6667, 0.6667, 0.4713], ["N", 0.8333, 1.0, 0.4713], ["N", 0.6667, 0.1667, 0.4713], ["N", 0.8333, 0.5, 0.4713], ["N", 0.0, 0.8333, 0.4713], ["N", 1.0, 0.3333, 0.4713], ["Ga", 0.1667, 0.6667, 0.4298], ["Ga", 0.3333, 1.0, 0.4298], ["Ga", 0.1667, 0.1667, 0.4298], ["Ga", 0.3333, 0.5, 0.4298], ["Ga", 0.5, 0.8333, 0.4298], ["Ga", 0.5, 0.3333, 0.4298], ["Ga", 0.6667, 0.6667, 0.4298], ["Ga", 0.8333, 1.0, 0.4298], ["Ga", 0.6667, 0.1667, 0.4298], ["Ga", 0.8333, 0.5, 0.4298], ["Ga", 0.0, 0.8333, 0.4298], ["Ga", 1.0, 0.3333, 0.4298], ["N", 0.0, 0.5, 0.4162], ["N", 0.1667, 0.8333, 0.4162], ["N", 0.0, 0.0, 0.4162], ["N", 0.1667, 0.3333, 0.4162], ["N", 0.3333, 0.6667, 0.4162], ["N", 0.3333, 0.1667, 0.4162], ["N", 0.5, 0.5, 0.4162], ["N", 0.6667, 0.8333, 0.4162], ["N", 0.5, 0.0, 0.4162], ["N", 0.6667, 0.3333, 0.4162], ["N", 0.8333, 0.6667, 0.4162], ["N", 0.8333, 0.1667, 0.4162], ["Ga", 0.0, 0.5, 0.3747], ["Ga", 0.1667, 0.8333, 0.3747], ["Ga", 0.0, 0.0, 0.3747], ["Ga", 0.1667, 0.3333, 0.3747], ["Ga", 0.3333, 0.6667, 0.3747], ["Ga", 0.3333, 0.1667, 0.3747], ["Ga", 0.5, 0.5, 0.3747], ["Ga", 0.6667, 0.8333, 0.3747], ["Ga", 0.5, 0.0, 0.3747], ["Ga", 0.6667, 0.3333, 0.3747], ["Ga", 0.8333, 0.6667, 0.3747], ["Ga", 0.8333, 0.1667, 0.3747], ["N", 0.1667, 0.6667, 0.3611], ["N", 0.3333, 1.0, 0.3611], ["N", 0.1667, 0.1667, 0.3611], ["N", 0.3333, 0.5, 0.3611], ["N", 0.5, 0.8333, 0.3611], ["N", 0.5, 0.3333, 0.3611], ["N", 0.6667, 0.6667, 0.3611], ["N", 0.8333, 1.0, 0.3611], ["N", 0.6667, 0.1667, 0.3611], ["N", 0.8333, 0.5, 0.3611], ["N", 0.0, 0.8333, 0.3611], ["N", 1.0, 0.3333, 0.3611], ["H", 0.3333, 1.0, 0.3395], ["H", 0.1667, 0.1667, 0.3395], ["H", 0.3333, 0.5, 0.3395], ["H", 0.5, 0.8333, 0.3395], ["H", 0.6667, 0.6667, 0.3395], ["H", 0.6667, 0.1667, 0.3395], ["H", 0.8333, 0.5, 0.3395], ["H", 0.0, 0.8333, 0.3395], ["H", 1.0, 0.3333, 0.3395], ["Ga", 0.0006, 0.5005, 0.0008], ["Ga", 0.1713, 0.8371, 0.997], ["Ga", 0.001, 0.0023, 0.0067], ["Ga", 0.1668, 0.3371, 0.9992], ["Ga", 0.3345, 0.6683, 0.007], ["Ga", 0.3367, 0.1679, 0.9985], ["Ga", 0.5015, 0.4995, 0.9992], ["Ga", 0.6669, 0.8345, 0.0011], ["Ga", 0.4997, 0.0062, 0.9976], ["Ga", 0.669, 0.3356, 0.999], ["Ga", 0.8362, 0.6655, 0.0007], ["Ga", 0.8326, 0.1691, 0.996], ["N", 0.1675, 0.6699, 0.0137], ["N", 0.3318, 0.0009, 0.0133], ["N", 0.1696, 0.1707, 0.013], ["N", 0.336, 0.5012, 0.014], ["N", 0.5004, 0.8374, 0.0141], ["N", 0.5022, 0.3344, 0.0134], ["N", 0.6684, 0.6669, 0.0136], ["N", 0.834, 0.0035, 0.0135], ["N", 0.6684, 0.1696, 0.013], ["N", 0.8342, 0.4992, 0.0143], ["N", 0.0039, 0.8354, 0.0132], ["N", 1.0, 0.3334, 0.0136], ["Ga", 0.165, 0.6672, 0.0555], ["Ga", 0.3336, 0.0001, 0.0541], ["Ga", 0.1694, 0.169, 0.0552], ["Ga", 0.334, 0.4987, 0.0556], ["Ga", 0.5012, 0.8361, 0.0556], ["Ga", 0.5011, 0.3332, 0.0544], ["Ga", 0.6666, 0.666, 0.0547], ["Ga", 0.8321, 0.0017, 0.0553], ["Ga", 0.6672, 0.1675, 0.054], ["Ga", 0.8324, 0.4985, 0.0551], ["Ga", 0.0009, 0.832, 0.0552], ["Ga", 0.999, 0.3324, 0.0544], ["N", 0.0, 0.5, 0.0687], ["N", 0.1667, 0.8333, 0.0687], ["N", 0.0, 0.0, 0.0687], ["N", 0.1667, 0.3333, 0.0687], ["N", 0.3333, 0.6667, 0.0687], ["N", 0.3333, 0.1667, 0.0687], ["N", 0.5, 0.5, 0.0687], ["N", 0.6667, 0.8333, 0.0687], ["N", 0.5, 0.0, 0.0687], ["N", 0.6667, 0.3333, 0.0687], ["N", 0.8333, 0.6667, 0.0687], ["N", 0.8333, 0.1667, 0.0687], ["Ga", 0.0, 0.5, 0.1102], ["Ga", 0.1667, 0.8333, 0.1102], ["Ga", 0.0, 0.0, 0.1102], ["Ga", 0.1667, 0.3333, 0.1102], ["Ga", 0.3333, 0.6667, 0.1102], ["Ga", 0.3333, 0.1667, 0.1102], ["Ga", 0.5, 0.5, 0.1102], ["Ga", 0.6667, 0.8333, 0.1102], ["Ga", 0.5, 0.0, 0.1102], ["Ga", 0.6667, 0.3333, 0.1102], ["Ga", 0.8333, 0.6667, 0.1102], ["Ga", 0.8333, 0.1667, 0.1102], ["N", 0.1667, 0.6667, 0.1237], ["N", 0.3333, 1.0, 0.1237], ["N", 0.1667, 0.1667, 0.1237], ["N", 0.3333, 0.5, 0.1237], ["N", 0.5, 0.8333, 0.1237], ["N", 0.5, 0.3333, 0.1237], ["N", 0.6667, 0.6667, 0.1237], ["N", 0.8333, 1.0, 0.1237], ["N", 0.6667, 0.1667, 0.1237], ["N", 0.8333, 0.5, 0.1237], ["N", 0.0, 0.8333, 0.1237], ["N", 1.0, 0.3333, 0.1237], ["Ga", 0.1667, 0.6667, 0.1652], ["Ga", 0.3333, 1.0, 0.1652], ["Ga", 0.1667, 0.1667, 0.1652], ["Ga", 0.3333, 0.5, 0.1652], ["Ga", 0.5, 0.8333, 0.1652], ["Ga", 0.5, 0.3333, 0.1652], ["Ga", 0.6667, 0.6667, 0.1652], ["Ga", 0.8333, 1.0, 0.1652], ["Ga", 0.6667, 0.1667, 0.1652], ["Ga", 0.8333, 0.5, 0.1652], ["Ga", 0.0, 0.8333, 0.1652], ["Ga", 1.0, 0.3333, 0.1652], ["N", 0.0, 0.5, 0.1788], ["N", 0.1667, 0.8333, 0.1788], ["N", 0.0, 0.0, 0.1788], ["N", 0.1667, 0.3333, 0.1788], ["N", 0.3333, 0.6667, 0.1788], ["N", 0.3333, 0.1667, 0.1788], ["N", 0.5, 0.5, 0.1788], ["N", 0.6667, 0.8333, 0.1788], ["N", 0.5, 0.0, 0.1788], ["N", 0.6667, 0.3333, 0.1788], ["N", 0.8333, 0.6667, 0.1788], ["N", 0.8333, 0.1667, 0.1788], ["Ga", 0.0, 0.5, 0.2203], ["Ga", 0.1667, 0.8333, 0.2203], ["Ga", 0.0, 0.0, 0.2203], ["Ga", 0.1667, 0.3333, 0.2203], ["Ga", 0.3333, 0.6667, 0.2203], ["Ga", 0.3333, 0.1667, 0.2203], ["Ga", 0.5, 0.5, 0.2203], ["Ga", 0.6667, 0.8333, 0.2203], ["Ga", 0.5, 0.0, 0.2203], ["Ga", 0.6667, 0.3333, 0.2203], ["Ga", 0.8333, 0.6667, 0.2203], ["Ga", 0.8333, 0.1667, 0.2203], ["N", 0.1667, 0.6667, 0.2339], ["N", 0.3333, 1.0, 0.2339], ["N", 0.1667, 0.1667, 0.2339], ["N", 0.3333, 0.5, 0.2339], ["N", 0.5, 0.8333, 0.2339], ["N", 0.5, 0.3333, 0.2339], ["N", 0.6667, 0.6667, 0.2339], ["N", 0.8333, 1.0, 0.2339], ["N", 0.6667, 0.1667, 0.2339], ["N", 0.8333, 0.5, 0.2339], ["N", 0.0, 0.8333, 0.2339], ["N", 1.0, 0.3333, 0.2339], ["H", 0.3333, 1.0, 0.2555], ["H", 0.1667, 0.1667, 0.2555], ["H", 0.3333, 0.5, 0.2555], ["H", 0.5, 0.8333, 0.2555], ["H", 0.6667, 0.6667, 0.2555], ["H", 0.6667, 0.1667, 0.2555], ["H", 0.8333, 0.5, 0.2555], ["H", 0.0, 0.8333, 0.2555], ["H", 1.0, 0.3333, 0.2555], ["N", 0.1616, 0.8385, 0.6347], ["Sc", 0.3506, 0.4887, 0.6509], ["N", 0.3367, 0.6823, 0.9251], ["O", 0.2992, 0.2016, 0.9029], ["O", 0.6037, 0.9741, 0.7512], ["O", 0.0074, 0.7149, 0.687], ["N", 0.4977, 0.1825, 0.8472], ["O", 0.336, 0.6561, 0.6338], ["Sc", 0.0025, 0.8447, 0.6558], ["O", 0.3156, 0.3513, 0.6826], ["O", 0.3019, 0.7996, 0.6839], ["O", 0.7154, 0.9909, 0.8518], ["O", 0.2988, 0.444, 0.7995], ["Ca", 0.6862, 0.6791, 0.9403], ["Sc", 0.0691, 0.7331, 0.7796], ["Sc", 0.6891, 0.6387, 0.8806], ["O", 0.1127, 0.3364, 0.902], ["Sc", 0.3747, 0.501, 0.7155], ["Sc", 0.3707, 0.782, 0.8858], ["O", 0.1729, 0.333, 0.6335], ["O", 0.4975, 0.4904, 0.9606], ["Sc", 0.4896, 0.327, 0.9368], ["O", 0.7538, 0.2731, 0.7974], ["O", 0.2504, 0.7632, 0.7526], ["Sc", 0.7161, 0.6262, 0.8133], ["Sc", 0.4438, 0.4188, 0.7739], ["Ca", 0.5091, 0.3188, 0.6961], ["O", 0.0079, 0.5116, 0.962], ["O", 0.8431, 0.6684, 0.6352], ["O", 0.021, 0.2886, 0.8352], ["O", 0.0751, 0.0347, 0.8213], ["Ca", 0.0168, 0.7143, 0.8628], ["Ca", 0.6676, 0.6703, 0.6607], ["Sc", 0.8456, 0.9877, 0.7022], ["O", 0.7943, 0.9411, 0.7984], ["Ca", 0.6456, 0.7914, 0.7618], ["O", 0.4591, 0.5941, 0.7519], ["O", 0.4636, 0.6387, 0.6824], ["Sc", 0.6451, 0.1246, 0.7151], ["O", 0.5112, 0.4939, 0.6329], ["Ca", 0.3291, 0.4711, 0.9261], ["O", 0.0276, 0.4905, 0.6888], ["Sc", 0.9693, 0.9534, 0.7785], ["O", 0.1722, 0.3622, 0.9614], ["Ca", 0.8181, 0.1322, 0.7744], ["O", 0.5753, 0.5041, 0.8474], ["O", 0.5632, 0.239, 0.907], ["Sc", 0.6082, 0.1406, 0.8759], ["Sc", 0.9374, 0.3944, 0.817], ["O", 0.1577, 0.9517, 0.7699], ["Sc", 0.25, 0.0086, 0.8101], ["O", 0.3967, 0.6941, 0.8502], ["Sc", 0.8698, 0.7162, 0.7154], ["Sc", 0.9732, 0.3693, 0.8784], ["O", 0.324, 0.1587, 0.6369], ["Sc", 0.8789, 0.9559, 0.8396], ["O", 0.0474, 0.1661, 0.7735], ["O", 0.9529, 0.0333, 0.8791], ["O", 0.8269, 0.7535, 0.8476], ["O", 0.6319, 0.4447, 0.7871], ["Ca", 0.2474, 0.5715, 0.7708], ["Sc", 0.0095, 0.3411, 0.9403], ["O", 0.972, 0.6442, 0.7397], ["O", 0.5658, 0.6714, 0.8064], ["Sc", 0.5172, 0.8536, 0.94], ["Ca", 0.8123, 0.4388, 0.7599], ["O", 0.993, 0.4938, 0.9114], ["Ca", 0.7251, 0.1461, 0.6509], ["O", 0.8025, 0.2104, 0.8951], ["O", 0.8822, 0.7336, 0.7868], ["O", 0.8506, 0.8375, 0.6837], ["O", 0.8346, 0.258, 0.7339], ["Sc", 0.1399, 0.6739, 0.713], ["Sc", 0.1596, 0.2452, 0.8107], ["O", 0.6722, 0.788, 0.9013], ["O", 0.4408, 0.0204, 0.7958], ["Sc", 0.5489, 0.2347, 0.8067], ["O", 0.3955, 0.3397, 0.7351], ["Sc", 0.7559, 0.9907, 0.8924], ["O", 0.6731, 0.9945, 0.6888], ["O", 0.8247, 0.6202, 0.9043], ["N", 0.4973, 0.9974, 0.639], ["O", 0.92, 0.4269, 0.6311], ["Sc", 0.4104, 0.533, 0.8351], ["Ca", 0.1346, 0.6315, 0.6503], ["Sc", 0.154, 0.6769, 0.9317], ["O", 0.1839, 0.0281, 0.6847], ["O", 0.1747, 0.8275, 0.9586], ["O", 0.1929, 0.489, 0.7274], ["O", 0.8605, 0.8933, 0.7387], ["Ca", 0.3111, 0.0078, 0.9279], ["O", 0.3515, 0.2253, 0.7957], ["Ca", 0.2353, 0.1116, 0.7323], ["O", 0.1477, 0.8081, 0.8197], ["Sc", 0.4145, 0.956, 0.756], ["Sc", 0.6608, 0.1648, 0.9373], ["O", 0.0063, 0.1711, 0.6917], ["Sc", 0.1649, 0.1727, 0.6605], ["Sc", 0.0162, 0.3385, 0.7111], ["O", 0.0261, 0.5263, 0.7857], ["O", 0.8453, 0.6541, 0.9626], ["O", 0.2893, 0.3232, 0.8519], ["Sc", 0.4565, 0.3136, 0.8721], ["O", 0.6454, 0.8352, 0.6359], ["N", 0.8354, 0.1813, 0.9565], ["Sc", 0.4836, 0.8234, 0.662], ["O", 0.6536, 0.8287, 0.9632], ["O", 0.3436, 0.1763, 0.9602], ["Ca", 0.8348, 0.4863, 0.6697], ["O", 0.9318, 0.4855, 0.8515], ["Sc", 0.3157, 0.9811, 0.6587], ["Ca", 0.5542, 0.8737, 0.8209], ["O", 0.5242, 0.475, 0.9046], ["O", 0.6726, 0.3472, 0.9581], ["O", 0.7027, 0.5447, 0.7007], ["N", 0.5433, 0.9654, 0.9016], ["O", 0.2009, 0.7986, 0.8955], ["O", 0.6742, 0.259, 0.6833], ["N", 0.4991, 0.0089, 0.9585], ["Sc", 0.8456, 0.5152, 0.9366], ["O", 0.4574, 0.1067, 0.727], ["Sc", 0.1452, 0.1995, 0.8815], ["O", 0.009, 0.0151, 0.6351]]}, "definitions": "The barrier for holes is the channel's valence edge less the insulator's, and that for electrons is the insulator's conduction edge less the channel's. By our own rule, the glass's valence edge passes over one filled level for every 20 anions, which in oxides usually puts it 0.2 to 0.7 eV under the highest, and with nitrogen can put it further. Its conduction edge passes over up to as many empty levels that are spread over fewer than ten atoms.", "run_times": ["r²SCAN and HSE06 on the channel's crystal (4 atoms): 11 s on 16 vCPUs (Intel Xeon).", "melt, quench and vibrations of the glass with PET-MAD, 6 runs (105 atoms): 922 to 1,402 s each on 4 vCPUs (AMD EPYC, Intel Xeon).", "r²SCAN relaxation of the glass in the DFT code, 6 runs (105 atoms): 171 to 815 s each on 16 vCPUs (AMD EPYC, Intel Xeon).", "levels of the glass in the DFT code, once with HSE06 and twice with dielectric-dependent PBE0, 6 runs (105 atoms): 298 to 610 s each on 16 vCPUs (AMD EPYC, Intel Xeon).", "melt and quench of the insulator on the channel with PET-MAD, 10 runs (291 atoms): 600 to 1,014 s each on 16 vCPUs (AMD EPYC, Intel Xeon).", "r²SCAN relaxation of the stack in the DFT code, 10 runs (381 atoms): 415 to 876 s each on 16 vCPUs (AMD EPYC, Intel Xeon)."]}